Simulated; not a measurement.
{"formula": "CuScO2", "space_group": "P6_3/mmc", "property": "point defect", "of": {"defect": "Cu on Sc's site"}, "method": {"name": "DD-RSH-CAM supercell at one k-point, with the atoms held where r²SCAN left them after a search in PBEsol, and corrected for its size", "program": "VASP 6.6.1, with our DFT code for the band gap and the permittivities, and pydefect 0.10.1 for the correction", "known_error": "This sort of defect wasn't checked systematically, but donors' levels deeper than 0.1 eV were 0.4 eV from measured ones on average, and anion vacancies' 0.2 eV."}, "notes": ["Charges from 0 to −4 were calculated, in a supercell of 72 atoms whose images lie 9.6 Å apart. There, at one mean-value k-point, away from Γ, VASP relaxed 18 defect structures with PBEsol, and then, with r²SCAN, the best at each charge that the defect held. A relaxation stops, often at its first step in the second functional, once it is predicted to gain under 4 meV more in the first or 8 meV in the second, and that gain is counted. One that runs out of steps may have up to 50 meV left. The size correction (after Kumagai and Oba) uses a static permittivity of 8.0 to 14.7 by axis.", "The remaining notes are on the crystal's structure and ground state.", "r²SCAN binds monovalent Cu in oxides too weakly against divalent Cu and the metal, by about 0.1 eV for each Cu atom in our test against measurement. So it makes Cu₂O unstable against CuO and Cu, though the real one is stable.", "r²SCAN puts Cu's and Ag's filled d levels too high, so such a compound's gap is typically 0.8 to 1.5 eV too narrow, and can close."], "caution": "Some of these results are doubtful; see the notes after them.", "values": {"stable_charges": null, "transition_levels": null}, "structure": {"cell": {"a": 3.216, "c": 11.351}, "sites": [["Cu", "2c", "1/3", "2/3", 0.25], ["Sc", "2a", 0, 0, 0], ["O", "4f", "1/3", "2/3", 0.0895]], "relaxed_in": "r²SCAN", "starting_structure": "a measured one from the Crystallography Open Database"}, "ground_state": {"method": "r²SCAN", "program": "our DFT code", "energy_above_hull_meV_per_atom": 12, "magnetic_order": "none"}, "notes_on_the_results": {"notes": ["VASP then ran DD-RSH-CAM on four of the defect's structures and on the perfect cell, with the atoms held. Those are the states that were stable in r²SCAN or might become so, and the hybrid hasn't tested any other charge. The valence-band top is the perfect cell's highest level, moved by r²SCAN's step from its k-point to the true top, and the gap of 4.7 eV is DD-RSH-CAM's by our DFT code. DD-RSH-CAM's share of exact exchange falls from 100% at short range to 18% at long range, which is the inverse of the crystal's electronic permittivity, and is half way between at 0.3 Å. In our tests DD-RSH-CAM gives Cu₂O its measured gap, but makes those of CuCl, CuBr and CuI 0.5 to 0.8 eV too wide.", "Its levels in DD-RSH-CAM aren't settled, since not every run finished soundly.", "Counting from the valence-band top, the study from r²SCAN's energies, in HSE06's gap of 3.7 eV, has (0/−1) at 1.04 eV; (−1/−2) at 2.25 eV; (−2/−4) unsettled at 3.15 eV. That puts (0/−1) 2.62 eV and (−1/−2) 1.41 eV below HSE06's conduction-band bottom.", "These further numbers aren't settled. By DD-RSH-CAM's own states, at −1, −2 and −4, (−1/−4) lies 0.50 eV below the conduction-band bottom."]}, "run_times": {"this_property": ["Our DFT code, r²SCAN DFPT permittivity and Born charges with their ground state (8 atoms, 243 k-points, further k-points of its own for the field's response): 7 s on 16 vCPUs (AMD EPYC).", "Our DFT code, RPA@r²SCAN dielectric matrix at one q-point with its ground state (8 atoms, 9 k-points, 913 empty bands, 150 eV screening cutoff): 10 s on 16 vCPUs (AMD EPYC).", "Our DFT code, DD-RSH-CAM single point (8 atoms, 98 k-points): 22 s on 16 vCPUs (AMD EPYC).", "Our DFT code, DD-RSH-CAM's screened stand-in single point with band energies (8 atoms, 98 k-points, bands at 4 k-points): 32 s on 16 vCPUs (AMD EPYC).", "Our DFT code, r²SCAN single point (8 atoms, 98 k-points): 5 s on 4 vCPUs (AMD EPYC).", "Our DFT code, HSE06 single point with band energies (8 atoms, 98 k-points, bands at 4 k-points): 30 s on 16 vCPUs (AMD EPYC).", "Our DFT code, r²SCAN single point with band energies (8 atoms, 243 k-points, bands at 4 k-points): 5 s on 4 vCPUs (AMD EPYC).", "Our DFT code, r²SCAN DFPT Γ-point phonons, permittivity and Born charges with their ground state (8 atoms, 243 k-points, further k-points of its own for the field's response): 18 s on 16 vCPUs (AMD EPYC).", "pydefect, finite-size charge corrections, 27 runs: 2 to 4 s each on 4 vCPUs, summing to 71 s.", "Its runs, timed or not, include those on the perfect crystal, and the semilocal search for the defect's structures."]}}